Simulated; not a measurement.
{"formula": "RbKAuSb", "space_group": "Ama2", "property": "spin–orbit splittings at the band edges", "method": {"name": "r²SCAN with spin–orbit coupling", "program": "dft", "known_error": "In our tests on 11 semiconductors with no atom heavier than tellurium, r²SCAN's split-off energies were typically 5% under the measured ones (in Carrier and Wei, arXiv:cond-mat/0403409), while its gaps are usually too narrow, and its spin splittings have had only one test against measurement (Sakano et al., arXiv:1205.3005)."}, "notes": ["The bands, and so the gap, were made self-consistent with spin–orbit coupling, with no atom moved.", "Coordinates of k are in the reciprocal axes of the conventional cell.", "The remaining notes are on the crystal's structure and ground state.", "The gap in r²SCAN+rVV10 is typically 20 to 30% too narrow, by our tests."], "caution": "The crystal's structure or ground state is in some doubt; see the notes after the results.", "values": {"r²SCAN_gap_without_the_coupling_eV": 1.33, "r²SCAN_gap_with_the_coupling_eV": 1.24, "valence_top_at": "zone-boundary point k = (0, 0, 1)", "conduction_bottom_at": "near k = (0, 0.04, 0)", "valence_spin_splitting_meV": 0, "valence_spin_splitting_coefficient_α_eV_Å": 0.06, "conduction_spin_splitting_meV": 17, "conduction_spin_splitting_coefficient_α_eV_Å": 0.25}, "structure": {"cell": {"a": 6.635, "b": 7.874, "c": 10.66}, "sites": [["Rb", "4b", 0.25, 0.1708, 0], ["K", "4b", 0.25, 0.1703, 0.3366], ["Au", "4a", 0, 0, 0.677], ["Sb", "4b", 0.25, 0.2631, 0.6676]], "relaxed_in": "r²SCAN+rVV10", "starting_structure": "a calculated one from the Open Quantum Materials Database"}, "ground_state": {"method": "r²SCAN+rVV10", "program": "dft", "energy_above_hull_meV_per_atom": 6, "magnetic_order": "none"}, "notes_on_the_results": {"notes": ["Without the coupling, neither edge is a threefold level that lies clear of the other bands, so no split-off energy is given.", "Spins at the valence edge: the band's two branches lie within 1 meV of each other. Near the zone-boundary point k = (0, 0, 1) they part by 2αk, with a linear coefficient α of 0.06 eV Å along [1 0 0], under 0.05 along [0 1 0], and next to nothing at right angles to both. The spins keep mostly to one axis, along [0 1 0]. Their component along it makes up 91% of their squared length, with each direction of k weighted by its splitting squared. Rashba's pattern makes up 22% of the spins' squared length, with the same weights.", "Spins at the conduction edge: the band's two branches lie 17 meV apart. The edge lies 0.033 Å⁻¹ from Γ, where time reversal makes them meet, and 3.7 meV lower than the band there. Near Γ they part by 2αk, with a linear coefficient α of 0.25 eV Å along [0 1 0] and next to nothing across it. The spins keep mostly to one axis, along [1 0 0]. Their component along it makes up 98% of their squared length, with each direction of k weighted by its splitting squared. Rashba's pattern makes up 35% of the spins' squared length, with the same weights.", "The remaining notes are on the crystal's structure and ground state.", "The crystal lies 6 meV per atom above another structure of this formula, one from OQMD in space group P2_1/m."]}, "run_times": {"this_property": ["r²SCAN single point, 2 runs (8 atoms): 11 s (36 k-points) and 25 s (144 k-points) on 4 vCPUs (Intel Xeon).", "r²SCAN single point with band energies, 2 runs (8 atoms, 36 k-points): 16 s (bands at 23 k-points) and 28 s (bands at 53 k-points) on 4 vCPUs (Intel Xeon).", "r²SCAN+SOC single point with band energies (8 atoms, 36 k-points, with a search for the band edges over many further k-points): 49 s on 16 vCPUs (Intel Xeon).", "Together these used 18 vCPU-minutes."]}}